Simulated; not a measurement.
{"formula": "TaZn2", "space_group": "P6_3/mmc", "property": "plasma frequency and Fermi velocity", "method": {"name": "r²SCAN", "program": "The DFT code and BoltzTraP2 26.3.1", "known_error": "In our tests on 28 metals, its plasma frequencies missed the measured ones by 13% in the median and were mostly too high, most of all in the magnets Fe and FeSn, at 1.7 and 2.6 times the measured."}, "notes": ["BoltzTraP2 interpolated the bands from 259 irreducible k-points. The sums over the Fermi surface are at 300 K, without spin–orbit coupling. The plasma frequency is Drude's, unscreened. All electrons are taken to have one mean free path λ, which isn't calculated. Correlations that make electrons heavier are left out."], "structure": {"cell": {"a": 5.01, "c": 8.03}, "sites": [["Ta", "4f", "1/3", "2/3", 0.0679], ["Zn", "2a", 0, 0, 0], ["Zn", "6h", 0.8276, 0.6552, 0.25]], "relaxed_in": "r²SCAN", "starting_structure": "a calculated one from the Materials Project"}, "values": {"plasma_frequency_eV": 2.7, "rms_fermi_velocity_1e5_m_per_s": 3.55, "resistivity_times_mean_free_path_1e-16_ohm_m2": 27.2, "lowest_plasma_frequency_eV": 2.51, "highest_plasma_frequency_eV": 3.06, "resistivity_times_mean_free_path_along_best_axis_1e-16_ohm_m2": 21.4, "resistivity_times_mean_free_path_along_worst_axis_1e-16_ohm_m2": 31.5}, "ground_state": {"method": "r²SCAN", "program": "dft", "energy_above_hull_meV_per_atom": 0, "magnetic_order": "none"}, "notes_on_the_results": {"notes": ["The plasma frequency is 2.51 eV in the ab plane and 3.06 along c, with a root mean square of 2.70.", "The resistivity times λ is 31.5 × 10⁻¹⁶ Ω m² in the ab plane and 21.4 along c, with a harmonic mean of 27.2."]}, "run_times": {"this_property": ["r²SCAN single point with band energies (12 atoms, 320 k-points, bands at 48 k-points): 10 s on 4 vCPUs (AMD EPYC).", "r²SCAN single point with band energies, 4 runs (12 atoms, 320 k-points): from 7 s (bands at 105 k-points) to 18 s (bands at 320 k-points) on 16 vCPUs (AMD EPYC), summing to 52 s.", "BoltzTraP2, band interpolation and Boltzmann transport, 3 runs (12 atoms, 8 bands): from 4 s (48 irreducible k-points) to 4 s (259 irreducible k-points) on 4 vCPUs (Intel Xeon), summing to 12 s.", "Together these used 15 vCPU-minutes."]}}